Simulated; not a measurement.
{"subject": "Diffusion of one Mo adatom on Mo(110) under 1.5% of biaxial tension", "series": ["Adatoms on Mo(110) under 1.5% of biaxial tension, in which the adatom changes", "Mo adatoms on Mo(110), under strain, in which the biaxial strain changes"], "substrate": "The cell has Mo₆₄ and one adatom, in 11.05 × 11.05 Å at 109°, and is 22.2 Å high. It was cut from the bcc crystal (a = 3.143 Å in r²SCAN+rVV10), with close-packed rows along x, and its lowest 32 atoms are held. The clean slab was relaxed in each semilocal method, also from one random shake, which found nothing lower by over 0.02 eV. No other reconstruction was tried, whatever the real face does.", "method": {"r²SCAN+rVV10": "Plane-wave PAW in the DFT code, with a cutoff of 450 eV (the middle of a smooth one), 3 × 3 k-points centred on Γ, Gaussian smearing of 0.15 eV extrapolated to zero, and a dipole correction. Sites and saddles were run without spin, unless a test of each found a lower magnetic state. Each site and saddle is converged to 0.03 eV/Å on DFT's own forces, and each saddle's DFT curvature along its path is negative or nearly zero, unless a doubt says otherwise. Forces had an SCF tolerance of 1e-6 eV an atom, which is looser than the default. Each energy had the default, and the program's search for lower electronic states.", "PBEsol": "Converged in the same way at its own lattice constant (-0.4%), with a cutoff of 420 eV. Its points began at r²SCAN+rVV10's, and it had no search of its own for other sites or paths.", "RPBE": "Converged in the same way at its own lattice constant (+1.0%), with a cutoff of 420 eV. Its points began at r²SCAN+rVV10's, and it had no search of its own for other sites or paths.", "search": "The learned potential PET-MAD-S v1.6.0 and then PET-OMAD-S v1.0.0, corrected to this case's 10 r²SCAN+rVV10 points, proposed the structures. From 6 unlike places it found 1 site and traced 2 paths between sites, and 2 exchanges with one surface atom, of which DFT followed the lowest if it came within about 0.6 eV of the hops. Every energy here is DFT's, but which sites a saddle joins, and the stability of each point in other directions, rest on that corrected potential.", "left_out": "The energies have no zero-point or thermal part, and no spin–orbit coupling. The cell is neutral, and the surface has no defects but those named."}, "known_errors": ["No measurement on a strained, capped, alloyed or partly covered metal was compared. Against 87 measured barriers on flat faces, mostly of metals, r²SCAN+rVV10's median error is 26% (0.08 eV), more often too high than too low, which misses our mark of 20%. Between cases that share an adatom or a substrate and differ by over 0.1 eV, it has the right order in 169 of 186 pairs, with a mean error of 47% of the mean difference. The measurements have errors too, and those of different laboratories sometimes differ severalfold. On the 67 that all three have, the median errors are 25% in r²SCAN+rVV10, 26% in PBEsol and 19% in RPBE.", "Against 26 measured adsorption energies of metal atoms, nearly all on metals, r²SCAN+rVV10's median error is 26% (0.53 eV; always guessing the measured median gives 15%), and it binds too strongly in 21. That misses our mark of 10%.", "A harder search from other starts, begun on another potential, was made for 24 random cases of this sort. It changed none of 31 barriers by over 0.03 eV, and 2 more had a value in only one of the searches. Rearranged structures are only met by chance, and it met one over 0.1 eV below the usual search's lowest in 1 of those cases. In one its lowest site was 1.6 eV (20%) higher.", "In 15 random cases on flat metals, two more layers with a finer k-mesh and more vacuum changed barriers by a mean of 0.01 eV (2% of their mean size) and at most 0.03 eV, and adsorption energies by a mean of 0.04 eV (1% or less of their mean size) and at most 0.14 eV. In 1 case the larger cell gave no barrier. In one more the two cells' lowest sites were unlike structures, 2.8 eV apart.", "In 11 random cases on flat metals, a wider cell changed barriers by a mean of 0.01 eV (3% of their mean size) and at most 0.07 eV, and adsorption energies by a mean of 0.04 eV (1% of their mean size) and at most 0.11 eV. In one more the two cells' lowest sites were unlike structures, 1.1 eV apart."], "meanings": "An adsorption energy is from the clean slab and the free atom, and is negative where the atom binds. A barrier for hopping is the highest saddle on the lowest route that was found from the adatom's lowest site to a copy of it, less that site's energy. A structure counts as rearranged, and not as a site, if an atom of the slab has left its place, or if the adatom lies over 2 Å below where it would touch the slab from above (by covalent radii).", "energies_eV": {"barrier for hopping, in the easiest direction": {"r²SCAN+rVV10": 0.592, "PBEsol": 0.602, "RPBE": 0.564}, "adsorption energy": {"r²SCAN+rVV10": -4.879, "PBEsol": -5.945, "RPBE": -4.726}}, "agreement_between_methods": ["The barrier for hopping spans 0.038 eV among these 3 methods, or 6% of their mean size.", "The adsorption energy spans 1.219 eV among these 3 methods, or 24% of their mean size.", "They agree on the sign of each energy that more than one of them gives."], "rates_per_second": {"about": "At 25, 100, 250 and 400 °C, for crossing one copy of that saddle from the site that its barrier counts from, by transition-state theory with no tunnelling or recrossing. Every method takes r²SCAN+rVV10's prefactors, which treat the adatom alone, on a held slab, as a quantum harmonic oscillator. The prefactors haven't been checked against measurements, and an error of 0.1 eV in a barrier changes a rate 49-fold at 25 °C and 5.6-fold at 400 °C.", "hopping, in the easiest direction": {"prefactor": "1.9e12, 1.9e12, 1.8e12, 1.8e12 (from vibrations of 1.7, 4.1 and 7.0 THz at the site, and 3.8 and 7.1 THz across the saddle)", "r²SCAN+rVV10": "1.8e2, 1.9e4, 3.7e6, 6.8e7", "PBEsol": "1.2e2, 1.4e4, 2.9e6, 5.7e7", "RPBE": "5.4e2, 4.5e4, 6.8e6, 1.1e8", "fastest_over_slowest": "4.4, 3.3, 2.3, 1.9"}}, "routes_in_r²SCAN+rVV10": {"barrier for hopping, in the easiest direction": "Routes of this height span the whole plane. On the corrected potential one of them has 1 move, of 2.8 Å, and advances by (0.9, -2.6) Å."}, "sites_and_saddles_in_r²SCAN+rVV10": {"lowest site": {"place": "a long bridge (the lattice's own site)", "nearest_neighbours_A": "2 Mo at 2.39, 2 Mo at 2.79", "height_over_the_clean_slab's_outermost_atom_A": 1.78, "most_displaced_atom_of_the_slab": "Mo, by 0.10 Å", "adatom's_Bader_charge_e": -0.13, "adatom's_Hirshfeld_moment_muB": 0.0, "change_in_the_work_function_eV": -0.38, "atoms_around_the_adatom_A": "Mo 0.00 0.00 0.00; Mo 0.93 1.31 -1.77; Mo -0.93 -1.31 -1.77; Mo -1.82 1.28 -1.68; Mo 1.82 -1.29 -1.68; Mo 0.00 0.00 -3.92"}, "saddle of the hop": {"energy_over_the_lowest_site_eV": 0.592, "place": "a short bridge", "nearest_neighbours_A": "2 Mo at 2.33", "height_over_the_clean_slab's_outermost_atom_A": 1.81, "most_displaced_atom_of_the_slab": "Mo, by 0.11 Å", "adatom's_Bader_charge_e": -0.08, "adatom's_Hirshfeld_moment_muB": 0.0, "change_in_the_work_function_eV": -0.34, "adatom's_rough_share_of_the_motion_along_the_path": 0.96, "atoms_around_the_adatom_A": "Mo 0.00 0.00 0.00; Mo -1.47 -0.02 -1.81; Mo 1.47 0.03 -1.80; Mo -0.43 -2.53 -1.73; Mo 0.44 2.53 -1.73; Mo 2.32 -2.59 -1.77; Mo -2.32 2.60 -1.77; Mo 0.43 -1.32 -3.92; Mo -0.43 1.32 -3.92"}}, "clean_surface": {"work_function_eV": {"r²SCAN+rVV10": 4.68, "PBEsol": 4.66, "RPBE": 4.38}, "top_layer's_d_band_centre_from_the_Fermi_level_eV": {"r²SCAN+rVV10": {"Mo": -0.2}}}, "free_atom": {"moment_muB": {"r²SCAN+rVV10": 6.0, "PBEsol": 6.0, "RPBE": 6.0}}, "run_times": ["r²SCAN+rVV10 relaxation of a bulk metal in the DFT code (1 atoms): 9 s on 8 vCPUs (AMD EPYC).", "r²SCAN+rVV10 relaxation of a clean slab (64 atoms): 435 s on 16 vCPUs (AMD EPYC).", "search for sites and paths on the learned potential PET-MAD-S v1.6.0 (65 atoms): 161 s on 8 vCPUs (AMD EPYC).", "r²SCAN+rVV10 single points that steer the search in the DFT code, 3 runs (65 atoms): 36 to 192 s each on 16 vCPUs (AMD EPYC).", "search for sites and paths on the learned potential PET-OMAD-S v1.0.0, corrected to the DFT points so far, 2 runs (65 atoms): 154 to 250 s each on 8 vCPUs (AMD EPYC).", "r²SCAN+rVV10 points that settle a minimum, and its search for lower states, in the DFT code (65 atoms): 632 s on 16 vCPUs (AMD EPYC).", "r²SCAN+rVV10 points that settle a saddle, and its search for lower states, in the DFT code (65 atoms): 492 s on 16 vCPUs (AMD EPYC).", "r²SCAN+rVV10 single point of a clean slab, with the search for lower states, in the DFT code (64 atoms): 434 s on 16 vCPUs (AMD EPYC).", "r²SCAN+rVV10 states of a free atom in the DFT code (1 atoms): 25 s on 8 vCPUs (AMD EPYC).", "r²SCAN+rVV10 single points for the adatom's vibrations in the DFT code, 2 runs (65 atoms): 204 to 272 s each on 16 vCPUs (AMD EPYC).", "PBEsol relaxation of a bulk metal in the DFT code (1 atoms): 7 s on 8 vCPUs (AMD EPYC).", "PBEsol relaxation of a clean slab, 2 runs (64 atoms): 27 to 379 s each on 16 vCPUs (AMD EPYC).", "PBEsol single point of a clean slab, with the search for lower states, in the DFT code (64 atoms): 327 s on 16 vCPUs (AMD EPYC).", "PBEsol states of a free atom in the DFT code (1 atoms): 10 s on 8 vCPUs (AMD EPYC).", "PBEsol points that settle a minimum, and its search for lower states, in the DFT code (65 atoms): 282 s on 16 vCPUs (AMD EPYC).", "PBEsol points that settle a saddle, and its search for lower states, in the DFT code (65 atoms): 317 s on 16 vCPUs (AMD EPYC).", "RPBE relaxation of a bulk metal in the DFT code (1 atoms): 7 s on 8 vCPUs (AMD EPYC).", "RPBE relaxation of a clean slab, 2 runs (64 atoms): 21 to 336 s each on 16 vCPUs (AMD EPYC).", "RPBE single point of a clean slab, with the search for lower states, in the DFT code (64 atoms): 323 s on 16 vCPUs (AMD EPYC).", "RPBE states of a free atom in the DFT code (1 atoms): 9 s on 8 vCPUs (AMD EPYC).", "RPBE points that settle a minimum, and its search for lower states, in the DFT code (65 atoms): 331 s on 16 vCPUs (AMD EPYC).", "RPBE points that settle a saddle, and its search for lower states, in the DFT code (65 atoms): 338 s on 16 vCPUs (AMD EPYC)."]}